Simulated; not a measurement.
{"formula": "HfRh6Si4", "space_group": "P-6m2", "property": "relaxed structure and formation energy", "method": {"name": "r²SCAN", "program": "dft", "known_error": "On alloys and other crystals with few anions or none in our tests, it missed measured formation enthalpies by 0.05 eV per atom and volumes by 1.5% on average. Its competing phases and elements may have used any of our builds. Put on one zero, their energies agreed within 0.13 meV per atom in nine of ten, but about one magnetic run in fifty ended in another state."}, "notes": ["A learned potential took the relaxation's first steps, and DFT finished it. No distortion of lower symmetry was looked for, except any that an order of spins or orbitals brings, so the crystal may be unstable against one.", "The values with spin–orbit coupling rest on a further run, with no atom moved. All the others leave it out.", "The hull is built from a list of measured and predicted phases of these elements, in the same method. Most of those were relaxed by a learned potential and then loosely by DFT, which in a few left the potential's cell as it was.", "In our tests the cohesive energies of 22 transition metals missed by 0.4 eV per atom on average, and a compound carries its elements' errors in proportion.", "The states at the Fermi level are averaged over about 0.1 eV.", "A label such as Rh1 counts that element's sites, in the structure's order.", "The formation energy is relative to hcp Hf, fcc Rh and diamond Si.", "Our list of phases has no other structure of this formula, so none was compared."], "values": {"formation_energy_eV_per_atom": -0.944, "energy_above_hull_meV_per_atom": 0, "cohesive_energy_eV_per_atom": 6.19, "band_gap_eV": 0.0, "states_at_fermi_level_per_eV_per_atom": 0.33, "unenhanced_sommerfeld_coefficient_mJ_per_K2_per_mol_of_atoms": 0.77, "density_g_per_cm3": 9.79, "volume_Å3_per_atom": 14.01, "magnetic_order": "none", "formation_energy_with_spin_orbit_eV_per_atom": -0.94, "band_gap_with_spin_orbit_eV": 0.0, "states_at_fermi_level_with_spin_orbit_per_eV_per_atom": 0.33, "dimensions_of_bonding": 3, "is_polar": false, "nearest_neighbours_Å": {"Rh–Si": 2.36, "Hf–Rh": 2.98}, "neighbours": {"Hf": "6 Rh at 2.98 Å, 6 Si at 3.01 Å and 2 Hf at 3.69 Å [6 more Rh at 3.49 Å]", "Rh1": "5 Si (1 at 2.40 and 4 at 2.46 Å) and 6 Rh (2 at 2.79 and 4 at 2.82 Å)", "Rh2": "4 Si (2 at 2.36 and 2 at 2.49 Å), 6 Rh (4 at 2.82 and 2 at 2.90 Å) and 2 Hf at 2.98 Å [distorted cuboctahedron]", "Si1": "9 Rh (3 at 2.40 and 6 at 2.49 Å) [tricapped trigonal prism]", "Si2": "6 Rh (2 at 2.36 and 4 at 2.46 Å), 2 Si at 2.83 Å and 2 Hf at 3.01 Å"}, "lowest_mixture_of_other_formulas": [{"formula": "HfRh4Si2", "space_group": "Pnma", "share_of_atoms": 0.636, "formation_energy_eV_per_atom": -0.99, "structure_is_by_analogy": true}, {"formula": "RhSi", "space_group": "Pnma", "share_of_atoms": 0.364, "formation_energy_eV_per_atom": -0.846, "structure_is_from": "the Materials Project"}], "energy_above_that_mixture_meV_per_atom": -6}, "structure": {"cell": {"a": 6.943, "c": 3.69}, "sites": [["Hf", "1a", 0, 0, 0], ["Rh", "3j", 0.5327, 0.4673, 0], ["Rh", "3k", 0.1942, 0.8058, 0.5], ["Si", "1c", "1/3", "2/3", 0], ["Si", "3k", 0.8023, 0.1977, 0.5]], "relaxed_in": "r²SCAN", "before_relaxation": {"source": "a calculated one, made by putting other elements into a structure from the Materials Project or the Crystallography Open Database and relaxing it with the learned potential PET-OMat", "space_group": "P-6m2", "cell": {"a": 6.998, "c": 3.703}, "sites": [["Hf", "1a", 0, 0, 0], ["Rh", "3j", 0.5328, 0.4672, 0], ["Rh", "3k", 0.1937, 0.8063, 0.5], ["Si", "1c", "1/3", "2/3", 0], ["Si", "3k", 0.8024, 0.1976, 0.5]]}}, "notes_on_the_results": {"notes": ["The relaxed crystal is itself among the listed phases, one from Alexandria.", "No lower state came from starting with parallel spins."]}, "run_times": {"relaxation_and_ground_state": ["r²SCAN single point, 5 runs (11 atoms): from 12 s (250 k-points, light settings) to 26 s (686 k-points) on 4 vCPUs (AMD EPYC), summing to 96 s.", "r²SCAN relaxation (11 atoms, 270 k-points, 4 steps): 23 s on 4 vCPUs (AMD EPYC).", "r²SCAN single point with band energies (11 atoms, 396 k-points, bands at 148 k-points): 13 s on 16 vCPUs (AMD EPYC).", "r²SCAN single point with density of states (11 atoms, 200 k-points, 1,600-point k-mesh for the density of states): 35 s on 4 vCPUs (AMD EPYC).", "r²SCAN+SOC single point with density of states (11 atoms, 200 k-points, 1,600-point k-mesh for the density of states): 36 s on 16 vCPUs (AMD EPYC).", "Together these used 23 vCPU-minutes."]}}